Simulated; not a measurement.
{"formula": "Li7TaO6", "space_group": "R3", "property": "point defect", "of": {"defect": "Ni on Li's site", "site": ["Li", "9b", 0.0163, 0.7291, 0.564]}, "method": {"name": "HSE06 supercell at one k-point, with the atoms held where r²SCAN left them after a search in PBEsol, and corrected for its size", "program": "VASP 6.6.1, with our DFT code for the band gap and the permittivities, and pydefect 0.10.1 for the correction", "known_error": "Twelve levels of V to Ni in five semiconductors, none an oxide or halide, lay 0.2 eV too near the valence band on average and up to 0.75."}, "notes": ["Where Ni has a partly filled d or f shell, its levels are less sure, since its structures and spins are r²SCAN's, and a hybrid too can misplace such a shell.", "Only the nearest neighbours are listed, so longer bonds may be left out.", "In such a compound of Ta, HSE06's gap may be too wide as well as too narrow, and the levels' depths err with it.", "The remaining notes are on the crystal's structure and ground state.", "In a wide-gap oxide of Ti, V, Nb, Ta, Mo or W, the gap in r²SCAN is typically 0 to 15% below the measured edge of absorption, by our tests."], "structure": {"cell": {"a": 5.516, "c": 14.574}, "sites": [["Li", "3a", 0, 0, 0], ["Li", "9b", 0.0059, 0.3893, 0.4619], ["Li", "9b", 0.0163, 0.7291, 0.564], ["Ta", "3a", 0, 0, 0.3475], ["O", "9b", 0.0487, 0.6766, 0.0949], ["O", "9b", 0.0555, 0.3539, 0.932]], "relaxed_in": "r²SCAN", "starting_structure": "a calculated one from the Materials Project"}, "values": {"host_band_gap_eV": 6.1, "stable_charges": [2, 1, 0, -1], "transition_levels": [{"charges": "+2/+1", "above_valence_band_eV": 0.78, "below_conduction_band_eV": 5.32}, {"charges": "+1/0", "above_valence_band_eV": 3.32, "below_conduction_band_eV": 2.78}, {"charges": "0/-1", "above_valence_band_eV": 4.93, "below_conduction_band_eV": 1.16}]}, "ground_state": {"method": "r²SCAN", "program": "our DFT code", "energy_above_hull_meV_per_atom": 35, "magnetic_order": "none"}, "notes_on_the_results": {"notes": ["Charges from +3 to −1 were calculated, in a supercell of 84 atoms whose images lie 9.7 Å apart. There, at one mean-value k-point, away from Γ, VASP relaxed 25 defect structures with PBEsol, and then, with r²SCAN, the best at each charge that the defect held. A relaxation stops, often at its first step in the second functional, once it is predicted to gain under 4 meV more in the first or 8 meV in the second, and that gain is counted. One that runs out of steps may have up to 50 meV left. The size correction (after Kumagai and Oba) uses a static permittivity of 11.4 to 14.2 by axis. Of three sites it is on the one that is lowest at a charge of +1, by 0.51 and 0.69 eV in PBEsol. Its other charges were started only there, and on another site its levels may differ.", "VASP then ran HSE06 on five of the defect's structures and on the perfect cell, with the atoms held. Those are the states that were stable in r²SCAN or might become so, and the hybrid hasn't tested any other charge. The valence-band top is the perfect cell's highest level, moved by r²SCAN's step from its k-point to the true top, and the gap of 6.1 eV is HSE06's by our DFT code. These values leave out spin–orbit coupling, which narrows the ground state's gap by 0.05 eV.", "As the Fermi level rises through the gap, the defect's charge goes from +2 to +1, then 0, then −1. (+2/+1) lies 0.78 eV above the valence-band top and 5.32 eV below the conduction-band bottom. (+1/0) lies 3.32 eV above the valence-band top and 2.78 eV below the conduction-band bottom. (0/−1) lies 4.93 eV above the valence-band top and 1.16 eV below the conduction-band bottom.", "Counting from the valence-band top, the study from r²SCAN's energies, in the same gap, has (+3/+2) at 0.26 eV; (+2/+1) at 1.26 eV; (+1/0) at 3.26 eV; (0/−1) at 4.45 eV.", "At a charge of +1, with two unpaired electrons and 85% of the atoms' spin on one Ni, it has 4 O at 1.90 to 2.12 Å and 1 Li at 2.54 Å, where Li had 4 O at 1.94 to 1.98 Å and 1 Li at 2.34 Å, and lies 0.3 Å off the site, and one Li atom has moved 0.9 Å towards the defect's site. At a charge of 0, with one unpaired electron and 91% of the atoms' spin on one Ni, it has 3 O at 1.88 to 2.10 Å, where Li had 4 O at 1.94 to 1.98 Å and 1 Li at 2.34 Å (of which 1 Li is now 2.82 Å away and 2 O are now 2.59 to 3.00 Å away), and lies 1.0 Å off the site. At a charge of +2, with one unpaired electron and 77% of the atoms' spin on one Ni, it has 5 O at 1.85 to 2.03 Å, where Li had 4 O at 1.94 to 1.98 Å and 1 Li at 2.34 Å (of which 1 Li is now 2.62 Å away), and lies 0.4 Å off the site, and one Li atom has moved 1.0 Å towards the defect's site. At a charge of −1, it has 2 O at 1.87 Å, where Li had 4 O at 1.94 to 1.98 Å and 1 Li at 2.34 Å (of which 1 Li is now 2.61 Å away and 2 O are now 2.61 to 2.93 Å away), and lies 0.8 Å off the site."]}, "run_times": {"this_property": ["Our DFT code, HSE06 single point with band energies (14 atoms, 50 k-points, bands at 4 k-points): 29 s on 16 vCPUs (AMD EPYC).", "Our DFT code, r²SCAN single point with band energies (14 atoms, 196 k-points, bands at 4 k-points): 10 s on 4 vCPUs (AMD EPYC).", "Our DFT code, r²SCAN DFPT Γ-point phonons, permittivity and Born charges with their ground state (14 atoms, 4×4×4 k-mesh, further k-points of its own for the field's response): 13 s on 16 vCPUs (AMD EPYC).", "pydefect, finite-size charge corrections, 31 runs: 2 to 4 s each on 4 vCPUs, summing to 76 s.", "Its runs, timed or not, include those on the perfect crystal, and the semilocal search for the defect's structures."]}}